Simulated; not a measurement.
{"formula": "Cu2MgSiTeSe3", "space_group": "Cm", "property": "Seebeck coefficient against doping and temperature", "of": {"carriers": "holes"}, "method": {"name": "Boltzmann equation at a constant relaxation time, on r²SCAN's bands with spin–orbit coupling", "program": "The DFT code and BoltzTraP2 26.3.1", "known_error": "In our only tests with gaps over 1 eV in r²SCAN, on three oxides and TiCoSb, whose gaps reach 2.2 eV, it fell short of all 14 measured coefficients, typically by a third."}, "notes": ["BoltzTraP2 interpolated the bands from 327 k-points that symmetry leaves distinct, and misses further points near the edges by about 2 meV.", "Each mass is that of one parabolic band with as many holes and the same conductivity or Seebeck coefficient.", "The values without an axis are for grains of all orientations side by side. In so low a symmetry the axes are the conductivity's principal ones, which are found anew at each doping and temperature.", "While one sign of carrier conducts, the coefficient depends on how the relaxation time changes with energy, and not on its length. The second set of values has scattering in proportion to the density of states, which in doped crystals missed measurements by more, nearly always falling short, and sometimes had the wrong sign.", "Doping only moves the Fermi level in the static crystal's bands, which is crude at 10²¹ per cm³. Phonon drag and polarons are left out, and whether the crystal can be so doped or so heated isn't calculated.", "The remaining notes are on the crystal's structure and ground state.", "r²SCAN puts Cu's and Ag's filled d levels too high, so such a compound's gap is typically 0.6 to 1.1 eV too narrow, and can close."], "caution": "Some of these results are doubtful; see the notes after them.", "structure": {"cell": {"a": 8.221, "b": 8.182, "c": 6.846, "beta": 125.95}, "sites": [["Cu", "4b", 0, 0.2374, 0], ["Mg", "2a", 0.4959, 0, 0.4671], ["Si", "2a", 0.9797, 0, 0.4823], ["Te", "2a", 0.3571, 0, 0.7535], ["Se", "2a", 0.885, 0, 0.7397], ["Se", "4b", 0.3611, 0.2746, 0.2292]], "relaxed_in": "r²SCAN", "starting_structure": "a calculated one from the Open Quantum Materials Database"}, "values": {"net_doping_per_cm3": [1e+18, 1e+19, 1e+20, 1e+21], "seebeck_coefficient_microvolt_per_K": {"300 K": [484, 293, 147, 83], "600 K": [652, 456, 275, 138], "900 K": [714, 540, 348, 176]}, "seebeck_coefficient_with_scattering_by_density_of_states_microvolt_per_K": {"300 K": [388, 199, 53, 22], "600 K": [516, 320, 141, 45], "900 K": [252, 402, 217, 79]}, "seebeck_coefficient_by_axis_microvolt_per_K": {"best conducting": {"300 K": [478, 287, 141, 83], "600 K": [645, 448, 269, 134], "900 K": [714, 532, 339, 167]}, "second": {"300 K": [492, 301, 150, 74], "600 K": [648, 451, 269, 131], "900 K": [698, 535, 342, 176]}, "third": {"300 K": [506, 318, 184, 93], "600 K": [700, 504, 319, 162], "900 K": [737, 585, 390, 206]}}, "conductivity_over_relaxation_time_1e18_per_ohm_m_s": {"300 K": [0.04, 0.39, 3.3, 25], "600 K": [0.029, 0.29, 2.8, 23], "900 K": [0.024, 0.24, 2.3, 20]}, "conductivity_over_relaxation_time_by_axis_1e18_per_ohm_m_s": {"best conducting": {"300 K": [0.08, 0.78, 6.3, 45], "600 K": [0.056, 0.55, 5.2, 42], "900 K": [0.044, 0.44, 4.2, 36]}, "second": {"300 K": [0.029, 0.28, 2.5, 18], "600 K": [0.022, 0.21, 2.0, 16], "900 K": [0.017, 0.17, 1.7, 14]}, "third": {"300 K": [0.011, 0.1, 0.99, 12], "600 K": [0.011, 0.11, 1.1, 11], "900 K": [0.011, 0.11, 1.1, 11]}}, "undoped_seebeck_coefficient_microvolt_per_K": {"600 K": -594, "900 K": -389}, "undoped_seebeck_coefficient_with_scattering_by_density_of_states_microvolt_per_K": {"600 K": -898, "900 K": -589}, "undoped_seebeck_coefficient_by_axis_microvolt_per_K": {"best conducting": {"600 K": -368, "900 K": -258}, "second": {"600 K": -700, "900 K": -464}, "third": {"600 K": -805, "900 K": -508}}, "undoped_conductivity_over_relaxation_time_1e18_per_ohm_m_s": {"600 K": 0.00011, "900 K": 0.0075}, "undoped_conductivity_over_relaxation_time_by_axis_1e18_per_ohm_m_s": {"best conducting": {"600 K": 0.00013, "900 K": 0.0093}, "second": {"600 K": 0.00011, "900 K": 0.0073}, "third": {"600 K": 8.6e-05, "900 K": 0.0058}}, "undoped_carriers_of_each_sign_per_cm3": {"600 K": 680000000000000.0, "900 K": 5.8e+16}, "fermi_level_below_the_valence_band_top_eV": {"300 K": [-0.08, -0.01, 0.07, 0.21], "600 K": [-0.23, -0.11, 0.01, 0.18], "900 K": [-0.43, -0.25, -0.07, 0.14]}, "conductivity_mass_in_electron_masses": {"300 K": [0.7, 0.73, 0.86, 1.1], "600 K": [0.96, 0.97, 1.0, 1.2], "900 K": [1.2, 1.2, 1.2, 1.4]}, "seebeck_mass_in_electron_masses": {"300 K": [0.93, 0.96, 1.3, 2.9], "600 K": [1.7, 1.7, 1.9, 2.7], "900 K": [2.2, 2.2, 2.3, 2.6]}, "highest_power_factor_over_relaxation_time_1e10_W_per_m_K2_s": {"300 K": 17, "600 K": 44, "900 K": 64}, "doping_at_that_power_factor_per_cm3": {"300 K": 1e+21, "600 K": 1e+21, "900 K": 1e+21}, "seebeck_coefficient_at_that_power_factor_microvolt_per_K": {"300 K": 83, "600 K": 138, "900 K": 176}, "with_a_coefficient_of_at_least_100_microvolt_per_K": {"highest_power_factor_over_relaxation_time_1e10_W_per_m_K2_s": {"300 K": 15}, "doping_at_that_power_factor_per_cm3": {"300 K": 6e+20}, "seebeck_coefficient_at_that_power_factor_microvolt_per_K": {"300 K": 100}}, "gap_of_these_bands_eV": 1.08}, "ground_state": {"method": "r²SCAN", "program": "dft", "energy_above_hull_meV_per_atom": 49, "magnetic_order": "none"}, "notes_on_the_results": {"notes": ["The undoped crystal's own electrons and holes change the coefficient by 10 μV/K or more up to 10¹⁸ per cm³ at 900 K, and the second set's often at heavier doping and lower temperature too. Those values hang on the gap, and on giving electrons and holes the same relaxation time. r²SCAN usually makes a gap too narrow. HSE06 gives these bands a gap of 1.70 eV.", "The bands have a gap of 1.08 eV, against a gap of 1.12 eV without spin–orbit coupling.", "Within 0.3 eV of their top, the valence bands have maxima at Γ (one valley), at Γ (one valley, 0.12 eV lower) and at Γ (one valley, in one spin–orbit branch, 0.30 eV lower). Where the coupling parts the spins, a valley that is named for a point may lie beside it.", "The undoped values hang on the gap, and the coefficient above all on the assumption that electrons and holes have the same relaxation time. At 600 and 900 K they hold only for a perfect crystal, since a real one's defects can outnumber so few carriers. At 600 K the coefficient can be tens of μV/K off, since the sums count no state over 18 kT from the Fermi level. At 300 K the gap is too wide for the sums to give them.", "The highest power factor is sought among the dopings of 10¹⁷ to 10²¹ per cm³ that give the coefficient the carriers' own sign, and leave the Fermi level within 0.5 eV of the gap. At 300, 600 and 900 K it is still rising at one of those limits. At 300 K its coefficient is under 100 μV/K in size, so the carriers' own conduction of heat would leave a poor thermoelectric."]}, "run_times": {"this_property": ["r²SCAN+SOC single point with band energies, 4 runs (8 atoms, 60 k-points): from 14 s (bands at 14 k-points) to 45 s (bands at 181 k-points) on 16 vCPUs (AMD EPYC), summing to 1.8 min.", "BoltzTraP2, band interpolation and Boltzmann transport (8 atoms, 16 bands, 327 irreducible k-points): 26 s on 4 vCPUs (AMD EPYC).", "BoltzTraP2, band interpolation and search for valleys (8 atoms, 16 bands, 327 irreducible k-points): 19 s on 4 vCPUs (AMD EPYC).", "Together these used 32 vCPU-minutes."]}}